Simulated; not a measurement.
{"formula": "YFeCrO5", "space_group": "P2_1/c", "property": "orbital make-up of the electronic states", "method": {"name": "r²SCAN+U (U = 2.5 eV on Fe and 1 eV on Cr), with Löwdin's projections of the states", "program": "our DFT code", "known_error": "In our tests on eleven compounds of Cr to Ni, VASP's U, which acts on other orbitals than our DFT code's, gave the d states 1 to 9 points more of the valence edge, in one made the lowest empty state another band's, and moved the d states' centre up by up to 0.4 eV and the anion's p down by up to 0.6 in the five where those were compared, while another choice of orbitals often changes a share by 10 to 60% of itself."}, "notes": ["Our DFT code projects the states on free atoms' orbitals, made orthogonal by Löwdin's method, and our own script averages over energy, so counts and shares are approximate.", "A shell's centre is the mean energy of the middle 80% of its filled states, over all its element's atoms, and its marks are the means around their 10% and 90% points. Its count includes its share of the bonds, so a formally empty shell has one too.", "What a shell has below the lowest energy that is counted, as in the 2s bands of N, O and F, is left out, so its count can be short.", "Energies are from the valence-band top, and states are counted down to −12 eV. A shell may have gaps between its marks, so its centre is a mean and needn't be a level. Weight in a distant band can pull a mark far out, and the centre too.", "The U lowers the filled states of the shell that it acts on and raises the empty ones, so these figures depend on its size.", "The shares of the highest filled and the lowest empty state are means over any states that are degenerate with them. Those within 0.3 eV can differ, since a flatter band nearby can outweigh that state.", "The rest of the states lies in shells that aren't named, such as most elements' outer s, or in no orbital, as between the atoms. Most metals' empty p shells aren't projected on, so their neighbours' counts and shares take in part of that weight.", "The d shell of Y is wide enough to take in part of the neighbours' states, so its weight in the filled states can be too high.", "The remaining notes are on the crystal's structure and ground state.", "In our tests on oxides, the gap in r²SCAN with a U missed measured ones by 0.5 eV on average, and was about as often too wide as too narrow.", "r²SCAN+U can choose the wrong magnetic order, or give one to a crystal that really has none.", "With a U, an order of the d orbitals can distort a crystal far more than it really does."], "caution": "The crystal's structure or ground state is in some doubt; see the notes after the results.", "values": {"filled_shells": {"Y 4d": {"electrons_per_atom": 1.1, "centre_eV": -3.58, "lower_mark_eV": -5.7, "upper_mark_eV": -1.7}, "Fe 3d": {"electrons_per_atom": 5.7, "centre_eV": -5.89, "lower_mark_eV": -7.2, "upper_mark_eV": -2.1}, "Cr 3d": {"electrons_per_atom": 3.9, "centre_eV": -3.4, "lower_mark_eV": -5.9, "upper_mark_eV": -0.6}, "O 2p": {"electrons_per_atom": 5.0, "centre_eV": -3.23, "lower_mark_eV": -5.7, "upper_mark_eV": -1.3}}, "shares_within_0.3_eV_of_the_valence_band_top_percent": {"O 2p": 75, "Fe 3d": 18, "Cr 3d": 3, "Y 4d": 2, "the rest": 3}, "shares_within_0.3_eV_of_the_conduction_band_bottom_percent": {"Cr 3d": 63, "O 2p": 25, "Fe 3d": 7, "Y 4d": 2, "the rest": 4}, "shares_of_the_highest_filled_state_percent": {"O 2p": 80, "Fe 3d": 16, "Cr 3d": 1, "Y 4d": 1, "the rest": 2}, "shares_of_the_lowest_empty_state_percent": {"Cr 3d": 67, "O 2p": 17, "Fe 3d": 7, "Y 4d": 2, "the rest": 6}, "other_spins_edge_below_the_valence_band_top_eV": 0.32, "other_spins_edge_above_the_conduction_band_bottom_eV": 1.66, "top_and_bottom_have_opposite_spins": true}, "structure": {"cell": {"a": 5.745, "b": 7.3, "c": 8.514, "beta": 90.14}, "sites": [["Y", "4e", 0.0028, 0.134, 0.1687], ["Fe", "4e", 0.4955, 0.1101, 0.8543], ["Cr", "4e", 0.2499, 0.5023, 0.9968], ["O", "4e", 0.0096, 0.1615, 0.4427], ["O", "4e", 0.2384, 0.1048, 0.7039], ["O", "4e", 0.2454, 0.6103, 0.8004], ["O", "4e", 0.2665, 0.5013, 0.5024], ["O", "4e", 0.494, 0.648, 0.0724]], "relaxed_in": "r²SCAN+U (U = 2.5 eV on Fe and 1 eV on Cr)", "starting_structure": "a guess, made by putting other elements into another crystal's structure, and relaxing or resizing it with learned potentials"}, "ground_state": {"method": "r²SCAN+U", "program": "our DFT code", "energy_above_hull_meV_per_atom": 10, "magnetic_order": "ferrimagnetic"}, "notes_on_the_results": {"notes": ["The remaining notes are on the crystal's structure and ground state.", "The crystal's relaxation began in space group Pbam with 32 atoms in the primitive cell, and didn't keep that symmetry.", "The electrons with a U may settle in several states, and this is the lowest that a search found in this cell."]}, "run_times": {"this_property": ["Our DFT code, r²SCAN+U single point with density of states (32 atoms, 80 k-points, 560-point k-mesh for the density of states, spin-polarised): 5.2 min on 16 vCPUs (AMD EPYC)."]}}